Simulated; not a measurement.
{"formula": "Cs3BaPb2Cl9", "space_group": "P-3m1", "property": "orbital make-up of the electronic states", "method": {"name": "r²SCAN+rVV10, with Löwdin's projections of the states", "program": "our DFT code", "known_error": "In our tests on 61 crystals, our DFT code and VASP agreed within 0.05 eV on a centre and 1 point on a share nine times in ten, but another choice of orbitals often changes a share by 10 to 60% of itself, and typically moves a centre by 0.1 eV, or by 0.3 for an early metal's d and 0.7 for a metal's p."}, "notes": ["Our DFT code projects the states on free atoms' orbitals, made orthogonal by Löwdin's method, and our own script averages over energy, so counts and shares are approximate.", "A shell's centre is the mean energy of the middle 80% of its filled states, over all its element's atoms, and its marks are the means around their 10% and 90% points. Its count includes its share of the bonds, so a formally empty shell has one too.", "Energies are from the valence-band top, and states are counted down to −17 eV. A shell may have gaps between its marks, so its centre is a mean and needn't be a level. Weight in a distant band can pull a mark far out, and the centre too.", "The shares of the highest filled and the lowest empty state are means over any states that are degenerate with them. Those within 0.3 eV can differ, since a flatter band nearby can outweigh that state.", "The rest of the states lies in shells that aren't named, such as most elements' outer s, or in no orbital, as between the atoms. Most metals' empty p shells aren't projected on, so their neighbours' counts and shares take in part of that weight.", "The empty d shell of Ba is projected on for the shares, and not for the counts.", "The empty d shell of Cs isn't projected on, so the other atoms' shares take in part of that weight.", "The d shell of Ba is wide enough to take in part of the neighbours' states, so its weight in the filled states can be too high.", "These states are calculated without spin–orbit coupling, which would split Ba 5p, Cs 5p and Pb 6p.", "The remaining notes are on the crystal's structure and ground state.", "Without spin–orbit coupling, the gap in r²SCAN+rVV10 of a halide of Tl or Pb is typically about 10% too narrow.", "With spin–orbit coupling a gap in r²SCAN+rVV10 is usually too narrow, so it needn't be nearer the real one than the gap without."], "structure": {"cell": {"a": 7.955, "c": 10.396}, "sites": [["Cs", "1a", 0, 0, 0], ["Cs", "2d", "1/3", "2/3", 0.2718], ["Ba", "1b", 0, 0, 0.5], ["Pb", "2d", "1/3", "2/3", 0.8351], ["Cl", "3e", 0.5, 0, 0], ["Cl", "6i", 0.1628, 0.8372, 0.6892]], "relaxed_in": "r²SCAN+rVV10", "starting_structure": "a calculated one from the Alexandria database"}, "values": {"filled_shells": {"Cs 5p": {"electrons_per_atom": 6.0, "centre_eV": -7.6, "lower_mark_eV": -7.7, "upper_mark_eV": -7.4}, "Ba 5p": {"electrons_per_atom": 6.0, "centre_eV": -11.48, "lower_mark_eV": -12.3, "upper_mark_eV": -11.0}, "Pb 6s": {"electrons_per_atom": 2.0, "centre_eV": -6.05, "lower_mark_eV": -8.7, "upper_mark_eV": -0.6}, "Pb 6p": {"electrons_per_atom": 1.3, "centre_eV": null, "lower_mark_eV": null, "upper_mark_eV": -2.4}, "Cl 3p": {"electrons_per_atom": 5.7, "centre_eV": -2.16, "lower_mark_eV": -3.3, "upper_mark_eV": -1.5}}, "shares_within_0.3_eV_of_the_valence_band_top_percent": {"Cl 3p": 67, "Pb 6s": 27, "Pb 6p": 1, "Ba 5d": 1, "the rest": 3}, "shares_within_0.3_eV_of_the_conduction_band_bottom_percent": {"Pb 6p": 71, "Cl 3p": 7, "Ba 5d": 6, "the rest": 16}, "shares_of_the_highest_filled_state_percent": {"Cl 3p": 68, "Pb 6s": 28, "Pb 6p": 1, "the rest": 3}, "shares_of_the_lowest_empty_state_percent": {"Pb 6p": 71, "Ba 5d": 6, "Cl 3p": 4, "the rest": 19}}, "ground_state": {"method": "r²SCAN+rVV10", "program": "our DFT code", "energy_above_hull_meV_per_atom": 64, "magnetic_order": "none"}, "notes_on_the_results": {"notes": ["Part of Pb 6p lies far down, among the s bands, which pull its lower mark down to −14.5 eV, and can pull its centre too, which comes out at −5.27 eV, so neither is given as a value.", "The highest energy at which Cs 5p holds most of the states is −7.42 eV, with no empty range between that and the next filled states. The highest energy at which Ba 5p holds most of the states is −11.37 eV, and the next band begins 3.55 eV above that."]}, "run_times": {"this_property": ["Our DFT code, r²SCAN+rVV10 single point with density of states, 2 runs (15 atoms, 48 k-points, 384-point k-mesh for the density of states): 30 to 53 s each on 16 vCPUs (Intel Xeon).", "Of these, the runs added for the analysis of the shells (methods run: r²SCAN+rVV10) used 14 vCPU-minutes.", "Of these, the runs added for the analysis of the band edges (methods run: r²SCAN+rVV10) used 8.0 vCPU-minutes.", "A calculation may also rest on runs that weren't added for it."]}}